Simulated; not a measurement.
{"formula": "Tm2CrS4", "space_group": "Pca2_1", "property": "relaxed structure and formation energy", "method": {"name": "r²SCAN", "program": "our DFT code", "known_error": "On compounds of trivalent lanthanides with 4f in the core in our tests, it missed measured volumes by 1.5% and five formation enthalpies by 0.1 eV per atom on average."}, "notes": ["A learned potential took the relaxation's first steps, and DFT finished it. No distortion of lower symmetry was looked for, except any that an order of spins or orbitals brings, so the crystal may be unstable against one.", "The hull is built from a list of measured and predicted phases of these elements, in the same method. Most of those were relaxed by a learned potential and then loosely by DFT, which in a few left the potential's cell as it was.", "A label such as Tm1 counts that element's sites, in the structure's order.", "Our list of phases has no other structure of this formula, so none was compared.", "Tm is calculated as trivalent, with its 4f electrons held in the core, so their moment and levels are left out. Its PAW file is pslibrary's, regenerated with an added f projector that was set by agreement with VASP.", "r²SCAN can choose the wrong magnetic order, or give one to a crystal that really has none.", "r²SCAN puts the magnetic metals Cr, Fe and Co too low in energy beside many of their compounds, so this crystal's energy above the hull may be too high."], "caution": "Some of these results are doubtful; see the notes after them.", "structure": {"cell": {"a": 12.438, "b": 7.413, "c": 12.442}, "sites": [["Tm", "4a", 0.1074, 0.1137, 0], ["Tm", "4a", 0.1288, 0.615, 0.361], ["Tm", "4a", 0.1347, 0.3657, 0.6935], ["Tm", "4a", 0.134, 0.8657, 0.6969], ["Cr", "4a", 0.1096, 0.6158, 0.9937], ["Cr", "4a", 0.1273, 0.1172, 0.3635], ["S", "4a", 0.009, 0.1175, 0.8085], ["S", "4a", 0.0258, 0.6178, 0.817], ["S", "4a", 0.0296, 0.6161, 0.5551], ["S", "4a", 0.0506, 0.1175, 0.5481], ["S", "4a", 0.21, 0.1147, 0.1865], ["S", "4a", 0.212, 0.6165, 0.1647], ["S", "4a", 0.2256, 0.8558, 0.9143], ["S", "4a", 0.238, 0.3522, 0.9083]], "relaxed_in": "r²SCAN", "before_relaxation": {"source": "a calculated one from the Materials Project", "space_group": "Pca2_1", "cell": {"a": 12.384, "b": 7.411, "c": 12.508}, "sites": [["Tm", "4a", 0.1097, 0.1171, 0], ["Tm", "4a", 0.127, 0.6163, 0.3604], ["Tm", "4a", 0.1341, 0.3711, 0.6911], ["Tm", "4a", 0.1336, 0.87, 0.6955], ["Cr", "4a", 0.1083, 0.6258, 0.9944], ["Cr", "4a", 0.1243, 0.1183, 0.3634], ["S", "4a", 0.0115, 0.1202, 0.8078], ["S", "4a", 0.0263, 0.6246, 0.8184], ["S", "4a", 0.0282, 0.6163, 0.5554], ["S", "4a", 0.0466, 0.1226, 0.5463], ["S", "4a", 0.21, 0.1197, 0.1882], ["S", "4a", 0.2112, 0.6215, 0.1639], ["S", "4a", 0.2296, 0.8641, 0.9115], ["S", "4a", 0.2397, 0.3584, 0.9125]]}}, "values": {"formation_energy_eV_per_atom": -1.942, "energy_above_hull_meV_per_atom": 25, "band_gap_eV": 0.27, "gap_is_direct": true, "least_direct_gap_eV": 0.27, "density_g_per_cm3": 6.0, "volume_Å3_per_atom": 20.48, "magnetic_order_without_4f_moments": "antiferromagnetic", "kind_of_order_is_decided_in_this_method": true, "net_moment_without_4f_moments_μB_per_formula_unit": 0.0, "dimensions_of_bonding": 3, "is_polar": true, "nearest_neighbours_Å": {"Cr–S": 2.43, "Tm–S": 2.62}, "neighbours": {"Tm1 and Tm2": "6 S at 2.62 to 2.72 Å [TmS₆ octahedron, angles 82 to 99°]", "Tm3 and Tm4": "7 S at 2.68 to 2.97 Å", "Cr1 and Cr2": "6 S at 2.43 to 2.89 Å [CrS₆ octahedron, uneven bonds, angles 83 to 99°]", "S1 and S3": "1 Cr at 2.52 to 2.56 Å and 4 Tm at 2.68 to 2.87 Å", "S2 and S4": "2 Cr (1 at 2.43 to 2.49 and 1 at 2.80 to 2.89 Å) and 3 Tm at 2.64 to 2.83 Å", "S5 and S6": "1 Cr at 2.43 to 2.48 Å and 3 Tm at 2.65 to 2.69 Å", "S7 and S8": "2 Cr at 2.48 to 2.74 Å and 3 Tm at 2.62 to 2.97 Å"}, "shortest_distances_of_other_pairs_Å": {"Tm–Cr": 3.65, "Tm–Tm": 3.71, "Cr–Cr": 3.9}, "lowest_mixture_of_other_formulas": [{"formula": "Tm2S3", "space_group": "Ia-3", "share_of_atoms": 0.714, "formation_energy_eV_per_atom": -2.397, "structure_is_from": "the Materials Project"}, {"formula": "Cr5S6", "space_group": "P-31c", "share_of_atoms": 0.262, "formation_energy_eV_per_atom": -0.976, "structure_is_from": "the Materials Project"}, {"formula": "Cr", "share_of_atoms": 0.024}], "energy_above_that_mixture_meV_per_atom": 25}, "notes_on_the_results": {"notes": ["The formation energy is relative to hcp Tm (with weak ferromagnetic 5d moments in r²SCAN; another order or stacking of that metal may lie slightly lower), antiferromagnetic bcc Cr and orthorhombic S₈.", "The relaxed crystal is itself among the listed phases, one from the Materials Project, and the Materials Project or the COD lists a sample in its space group.", "Formation energies here have false steps from one lanthanide to the next. The energy above the hull mostly cancels these steps. These calculations overstate the lanthanides' contraction. In our r²SCAN tests against measured cells, insulators' volumes were typically 2% too large with Pr or Nd and 1 to 2% too small with Dy to Tm, against 0.5% too large with Y, La or Lu.", "The band gap is direct, at Γ.", "Calculated moments can open a gap as narrow as this crystal's in one that is really a metal, as r²SCAN's do in TaSe₂, though a real gap may also be wider."]}, "run_times": {"relaxation_and_ground_state": ["The learned potential PET-OMat, first guess at the structure, which DFT may not use (56 atoms): 10 s on 4 vCPUs (AMD EPYC).", "Our DFT code, r²SCAN single point, 57 runs (spin-polarised): from 88 s (56 atoms, 12 k-points) to 29 min (56 atoms, 90 k-points) on 16 vCPUs, summing to 8.8 h.", "Our DFT code, r²SCAN relaxation (56 atoms, 45 k-points, spin-polarised, 9 steps): 34 min on 16 vCPUs (Intel Xeon).", "Our DFT code, r²SCAN single point with band energies, 2 runs (56 atoms, 45 k-points, spin-polarised): 8.6 min (bands at 5 k-points) and 17 min (bands at 68 k-points) on 16 vCPUs.", "Together these used 157 vCPU-hours."]}}